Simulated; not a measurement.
{"title": "Cu dissolved in NiSi₂", "series": ["Cu in silicides, between the sites", "Cu in silicides, on a metal's site", "Cu in silicides, on a non-metal's site", "Guests in NiSi₂, between the sites", "Guests in NiSi₂, on the Ni site", "Guests in NiSi₂, on the Si site"], "method": "Plane-wave PAW DFT in our DFT code, in a neutral periodic cell of the ideal crystal, of fixed size, at 0 K, with no zero-point energy or spin–orbit coupling. The learned potential PET-MAD-S 1.6 proposed starting structures, and gives none of the values. r²SCAN relaxed them with quicker settings: a 2×2×2 k-mesh, a smearing of 0.2 eV, coarser grids, larger cores for a host's late metals, and plane waves that fade out around 390 eV. r²SCAN's energies are single points at those structures, on a 5×5×5 mesh (interpolated from a coarser one) with that cutoff at 510 eV and a search for lower electronic and magnetic states, and are extrapolated from a smearing of 0.1 eV to none. PBEsol, RPBE and optB86b-vdW gave single points on the coarse mesh, with spin only where r²SCAN has moments and with those structures stretched to each one's own lattice, and take r²SCAN's correction for the mesh.", "definitions": "A solution energy is that of putting one guest atom in the crystal, and is positive where that costs energy. The guest comes from face-centred cubic Cu. A removed host atom goes to a reservoir at either of two limits. Each is where the host meets that pure element (face-centred cubic Ni; diamond-cubic Si) or, if that comes first, where the other element's vacancies cost nothing. Each method has its own limits, which are named as in r²SCAN. These are outer bounds, which ignore antisites, the host's other compounds and any that the guest would form. A relaxation volume is by how much the defect would swell a free crystal, from the cell's pressure. The strain energy is roughly what that swelling would take off the solution energy, and hasn't been taken off. A route's highest saddle includes the making of any vacancy, and so is its activation energy in equilibrium, along its easiest direction. Routes and sites that aren't listed aren't compared, and may be lower.", "known_errors": "These solution energies haven't been checked against measurements. Interstitials' barriers in compounds haven't been checked against measurements. In compounds, activation energies were on average 51% off the measured ones, and 9 of 10 were too high. That misses our mark for the values. In tests, a final mesh 1.6 times as dense moved 9 solution energies by 0.03 eV on average (0.9% of their size, and 0.06 eV at most). Cells of twice the size moved 15 solution energies by 0.05 eV on average (1.4% of their size, and 0.19 eV at most). VASP in our DFT code's place moved 9 solution energies by 0.01 eV on average (0.3% of their size, and 0.03 eV at most).", "doubts": ["Some of these results are doubtful; see the notes after them."], "host": {"name": "NiSi₂", "structure": "fluorite", "space_group": "Fm-3m (225)", "r²SCAN lattice constants, Å": [5.386, 5.386, 5.386], "r²SCAN bulk modulus, GPa": 161, "supercell": "192 sites, at least 15.23 Å from their images", "formation energy, eV per atom": {"r²SCAN": -0.35, "PBEsol": -0.45, "RPBE": -0.31, "optB86b-vdW": -0.33}, "r²SCAN mean Bader charges, e": {"Ni": -0.97, "Si": 0.49}, "r²SCAN chemical potentials, in eV from the pure elements'": {"Ni-rich (where Si vacancies cost nothing)": {"Ni": -0.71, "Si": -0.17}, "Si-rich": {"Ni": -1.05, "Si": 0.0}}}, "sites": {"on the Ni site": {"solution energy, eV": {"against pure Ni": {"r²SCAN": 2.04, "PBEsol": 1.9, "RPBE": 1.77, "optB86b-vdW": 1.82}, "Ni-rich (where Si vacancies cost nothing)": {"r²SCAN": 1.32, "PBEsol": 1.9, "RPBE": 1.77, "optB86b-vdW": 1.82}, "Si-rich": {"r²SCAN": 0.99, "PBEsol": 0.55, "RPBE": 0.83, "optB86b-vdW": 0.84}}, "agreement": "r²SCAN, PBEsol, RPBE and optB86b-vdW put its value against pure Ni from 1.77 to 2.04 eV, a spread of 13% of r²SCAN's value.", "in r²SCAN": {"guest's nearest atoms' distances, Å": {"Si": [2.38, 2.38, 2.38, 2.38, 2.38, 2.38, 2.38, 2.38]}, "guest's Bader charge, e": -0.65, "guest's Bader volume, Å³": 12.9, "guest's moment, μB": 0.0, "relaxation volume, Å³": 5.3, "those distances in the perfect crystal, Å": {"Si": [2.33, 2.33, 2.33, 2.33, 2.33, 2.33, 2.33, 2.33]}, "guest's distance from the site, Å": 0.0, "largest move of a host atom, Å": 0.05, "strain energy of the fixed cell, eV": 0.01, "atoms around the guest (x y z from it, Å)": "Si -1.37 -1.37 1.37; Si -1.37 -1.37 -1.37; Si 1.37 -1.37 1.37; Si 1.37 1.37 1.37; Si -1.37 1.37 1.37; Si 1.37 -1.37 -1.37; Si -1.37 1.37 -1.37; Si 1.37 1.37 -1.37"}}, "on the Si site": {"solution energy, eV": {"against pure Si": {"r²SCAN": -0.69, "PBEsol": -0.33, "RPBE": -0.29, "optB86b-vdW": -0.37}, "Ni-rich (where Si vacancies cost nothing)": {"r²SCAN": -0.86, "PBEsol": -1.0, "RPBE": -0.76, "optB86b-vdW": -0.86}, "Si-rich": {"r²SCAN": -0.69, "PBEsol": -0.33, "RPBE": -0.29, "optB86b-vdW": -0.37}}, "agreement": "r²SCAN, PBEsol, RPBE and optB86b-vdW put its value against pure Si from -0.69 to -0.29 eV, a spread of 58% of r²SCAN's value.", "in r²SCAN": {"guest's nearest atoms' distances, Å": {"Ni": [2.46, 2.46, 2.46, 2.46], "Si": [2.6, 2.6, 2.6, 2.6, 2.6, 2.6]}, "guest's Bader charge, e": 0.08, "guest's Bader volume, Å³": 12.1, "guest's moment, μB": 0.0, "relaxation volume, Å³": -5.3, "those distances in the perfect crystal, Å": {"Ni": [2.33, 2.33, 2.33, 2.33], "Si": [2.69, 2.69, 2.69, 2.69, 2.69, 2.69]}, "guest's distance from the site, Å": 0.0, "largest move of a host atom, Å": 0.13, "strain energy of the fixed cell, eV": 0.01, "atoms around the guest (x y z from it, Å)": "Ni 1.42 -1.42 1.42; Ni -1.42 1.42 1.42; Ni 1.42 1.42 -1.42; Ni -1.42 -1.42 -1.42; Si 0.00 -2.60 0.00; Si 0.00 0.00 -2.60; Si -2.60 0.00 0.00; Si 2.60 0.00 0.00; Si 0.00 0.00 2.60; Si 0.00 2.60 0.00"}}, "added, as an interstitial": {"solution energy, eV": {"r²SCAN": 2.44, "PBEsol": 2.06, "RPBE": 2.03, "optB86b-vdW": 2.12}, "agreement": "r²SCAN, PBEsol, RPBE and optB86b-vdW put it from 2.03 to 2.44 eV, a spread of 17% of r²SCAN's value.", "in r²SCAN": {"form": "The guest lies off the sites, 2.33 Å from the nearest.", "guest's nearest atoms' distances, Å": {"Si": [2.44, 2.44, 2.44, 2.44, 2.44, 2.44, 2.44, 2.44], "Ni": [2.69, 2.69, 2.69, 2.7, 2.7, 2.7]}, "guest's Bader charge, e": 0.13, "guest's Bader volume, Å³": 9.5, "guest's moment, μB": 0.0, "relaxation volume, Å³": 10.9, "atoms around the guest (x y z from it, Å)": "Si -1.41 -1.41 -1.41; Si -1.41 1.41 -1.41; Si -1.41 1.41 1.41; Si -1.41 -1.41 1.41; Si 1.41 1.41 1.41; Si 1.41 1.41 -1.41; Si 1.41 -1.41 -1.41; Si 1.41 -1.41 1.41; Ni -2.69 0.00 0.00; Ni 0.00 0.00 2.69; Ni 0.00 0.00 -2.69; Ni 2.70 0.00 0.00; Ni 0.00 2.70 0.00; Ni 0.00 -2.70 0.00", "strain energy of the fixed cell, eV": 0.02}}}, "notes_on_the_results": {"doubts": ["The route by Ni vacancies has doubts, which its own record lists."]}, "run_times": ["r²SCAN relaxation of the perfect supercell, in our DFT code (192 atoms): 103 s on 16 vCPUs (AMD EPYC).", "r²SCAN single points at the full cutoff, on the fine mesh with a search for lower electronic states, and on the coarse mesh, in our DFT code, 5 runs (192 to 193 atoms): 70 to 83 s each on one H100.", "single points in PBEsol, RPBE, optB86b-vdW, in our DFT code, 4 runs (192 to 193 atoms): 13 to 27 s each on one H100.", "relaxations of a reference crystal or molecule in each functional, in our DFT code, 8 runs (1 to 8 atoms): 6 to 19 s each on 8 vCPUs (AMD EPYC).", "a search for single sites' forms with the learned potential PET-MAD-S 1.6, which only proposes structures (192 atoms): 234 s on 4 vCPUs (AMD EPYC).", "r²SCAN relaxations of one site, in our DFT code, 2 runs (192 atoms): 117 to 129 s each on 8 vCPUs (AMD EPYC).", "a search for single sites' forms with the learned potential PET-MAD-S 1.6, which only proposes structures (192 atoms): 160 s on 8 vCPUs (Intel Xeon).", "a search for forms and paths with the learned potential PET-MAD-S 1.6, which only proposes structures, 2 runs (193 atoms): 1,906 to 2,385 s each on 16 vCPUs (AMD EPYC).", "a stretch of the search for the lowest path, which is many r²SCAN relaxations and elastic bands, in our DFT code (193 atoms): 77 s on one H100."]}